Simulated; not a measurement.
{"formula": "HfO2", "space_group": "Pbcn", "property": "band gap", "method": {"name": "HSE06, without phonons or spin–orbit coupling, but for the values that name the coupling", "program": "dft", "known_error": "In our tests on crystals other than halides to which it gave 4 to 6 eV, HSE06 missed 14 measured band gaps by 0.4 eV on average, nearly always too narrow, and 28 edges of absorption by as much, either way."}, "notes": ["HSE06's band edges were sought on its k-mesh, at points where the ground state's bands lie at or near their edges, and where its own levels pointed to a narrower gap. So a place that symmetry doesn't fix is usually taken from those bands, and is only rough.", "The change that spin–orbit coupling makes to the gap is from HSE06 made self-consistent with it.", "Coordinates of k are in the reciprocal axes of the conventional cell."], "values": {"band_gap_eV": 5.91, "gap_type": "indirect, but nearly direct", "valence_top_at": "Γ", "conduction_bottom_at": "zone-boundary point k = (0, 0, 0.5)", "least_direct_gap_eV": 5.94, "least_direct_gap_at": "near k = (0, 0, 0.33)", "band_gap_with_spin_orbit_eV": 5.91, "least_direct_gap_with_spin_orbit_eV": 5.93}, "measured": ["Measured on HfO2 (phase not stated): band gap 5.8 eV (approximate value).", "Measured on HfO2 (monoclinic, P21/c): band gap 5.7 eV.", "Measured on HfO2 (monoclinic, P21/c): band gap 5.8 eV.", "Measured on HfO2 (phase not stated): smallest direct gap 5.9 eV.", "Measured on HfO2 (monoclinic, P21/c): smallest direct gap 5.61 eV (powder, 300 K, diffuse reflectance)."], "structure": {"cell": {"a": 4.831, "b": 5.814, "c": 15.994}, "sites": [["Hf", "4c", 0, 0.0237, 0.25], ["Hf", "8d", 0.0023, 0.3488, 0.0842], ["O", "8d", 0.2055, 0.3708, 0.5301], ["O", "8d", 0.2133, 0.0737, 0.3622], ["O", "8d", 0.2213, 0.3102, 0.1958]], "relaxed_in": "r²SCAN", "starting_structure": "a calculated one from the Materials Project"}, "ground_state": {"method": "r²SCAN", "program": "dft", "energy_above_hull_meV_per_atom": 42, "band_gap_eV": 4.79, "band_gap_with_spin_orbit_eV": 4.78, "magnetic_order": "none"}, "notes_on_the_results": {"notes": ["At their nearest, the two edges' k-points lie 0.20 Å⁻¹ apart.", "The remaining notes are on the crystal's structure and ground state.", "The crystal lies 42 meV per atom above another structure of this formula, a measured one (COD 1528988) in space group P2_1/c."]}, "run_times": {"this_property": ["HSE06 single point with band energies, 2 runs (36 atoms, 12 k-points): 41 s (bands at 2 k-points) and 52 s (bands at 7 k-points) on 16 vCPUs (Intel Xeon).", "HSE06+SOC single point with band energies (36 atoms, 12 k-points, bands at 2 k-points): 5.8 min on 32 vCPUs (Intel Xeon).", "Together these used 3.5 vCPU-hours."]}}